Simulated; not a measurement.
{"series": "dissociative adsorption, as a guest atom changes (reaction: SiH₂Cl₂(g) → SiH₂Cl* + Cl*; crystal: Si; face: (001)-2×1; cover of the other sites: H; at the two atoms of one dimer (bare Si and bare Si))", "what_changes": "a guest atom", "about": "These values are gathered from the members' own records, and the series may have further members that aren't given here. A pair of members is compared in the methods that have both. The methods disagree on it if two put it in opposite orders, each by more than any stated margin, and it's otherwise too close to tell if one is within that margin. Signs are counted likewise. A percentage is null where the mean size is within the margin. Agreement between methods doesn't show that they're right.", "quantities": [{"quantity": "the barrier from the lowest earlier minimum on the surface to the saddle, in eV", "methods_and_checks": [{"for": ["none", "with one C atom in the nearest like top site that isn't bonded to the site", "with one C atom just under the site", "with one Ga atom in the nearest like top site that isn't bonded to the site", "with one Ge atom in the nearest like top site that isn't bonded to the site"], "about": "Plane-wave PAW DFT on slabs in the DFT code, with no zero-point terms. A learned potential proposed the structures, r²SCAN+rVV10 converged them, and any other method is a single point on those. This sort of step missed our check against measurements. Against 3 measured activation energies of hydrides' and HCl's sticking on Si(001) and Ge(001), with zero-point terms added and the lowest of our mechanisms for each, r²SCAN+rVV10 was off by 0.33 eV on average (98% of their mean size), and too low in each. On the same structures the error was 0.26 eV (77%) in HSE06-D3(BJ), 0.21 eV (62%) in rev-vdW-DF2, 0.19 eV (57%) in RPBE. An apparent activation energy of sticking is only a rough measure of the saddle's energy from the gas. RPBE has no dispersion term, so can put a state that dispersion binds, as it does a large adsorbed molecule, far too high. The methods' agreement is therefore also counted without it. A value “on a cluster” is a hybrid's on the slab, corrected to the named method on a cluster that is cut from it, and so isn't independent of that hybrid's."}, {"for": ["with one As atom in the nearest like top site that isn't bonded to the site", "with one As atom just under the site", "with one Ga atom just under the site", "with one Ge atom just under the site", "with one P atom in the nearest like top site that isn't bonded to the site", "with one P atom just under the site", "with one Sb atom in the nearest like top site that isn't bonded to the site", "with one Sb atom just under the site", "with one Sn atom in the nearest like top site that isn't bonded to the site", "with one Sn atom just under the site"], "about": "Plane-wave PAW DFT on slabs in the DFT code, with no zero-point terms. A learned potential proposed the structures, r²SCAN+rVV10 converged them, and any other method is a single point on those. This sort of step missed our check against measurements. Against 3 measured activation energies of hydrides' and HCl's sticking on Si(001) and Ge(001), with zero-point terms added and the lowest of our mechanisms for each, r²SCAN+rVV10 was off by 0.33 eV on average (98% of their mean size), and too low in each. On the same structures the error was 0.26 eV (77%) in HSE06-D3(BJ), 0.21 eV (62%) in rev-vdW-DF2, 0.19 eV (57%) in RPBE. An apparent activation energy of sticking is only a rough measure of the saddle's energy from the gas. RPBE has no dispersion term, so can put a state that dispersion binds, as it does a large adsorbed molecule, far too high. The methods' agreement is therefore also counted without it."}], "members": [{"member": "none", "r²SCAN+rVV10": 0.05, "CCSD(T) on a cluster": 0.12, "HSE06-D3(BJ)": 0.01, "rev-vdW-DF2": 0.08, "RPBE": 0.07, "ωB97M-V on a cluster": 0.1}, {"member": "with one As atom in the nearest like top site that isn't bonded to the site", "r²SCAN+rVV10": 0.06, "HSE06-D3(BJ)": 0.02, "rev-vdW-DF2": 0.09, "RPBE": 0.09}, {"member": "with one As atom just under the site", "note": "Its own record lists a doubt.", "r²SCAN+rVV10": 0.27, "HSE06-D3(BJ)": 0.3, "rev-vdW-DF2": 0.31, "RPBE": 0.42}, {"member": "with one C atom in the nearest like top site that isn't bonded to the site", "r²SCAN+rVV10": 0.12, "CCSD(T) on a cluster": 0.29, "HSE06-D3(BJ)": 0.13, "rev-vdW-DF2": 0.15, "RPBE": 0.08, "ωB97M-V on a cluster": 0.17}, {"member": "with one C atom just under the site", "r²SCAN+rVV10": 0.05, "HSE06-D3(BJ)": 0.0, "rev-vdW-DF2": 0.07, "RPBE": 0.05, "ωB97M-V on a cluster": 0.09}, {"member": "with one Ga atom in the nearest like top site that isn't bonded to the site", "r²SCAN+rVV10": 0.13, "HSE06-D3(BJ)": 0.11, "rev-vdW-DF2": 0.12, "RPBE": 0.06, "ωB97M-V on a cluster": 0.15}, {"member": "with one Ga atom just under the site", "r²SCAN+rVV10": 0.42, "HSE06-D3(BJ)": 0.49, "rev-vdW-DF2": 0.38, "RPBE": 0.31}, {"member": "with one Ge atom in the nearest like top site that isn't bonded to the site", "r²SCAN+rVV10": 0.05, "CCSD(T) on a cluster": 0.12, "HSE06-D3(BJ)": 0.01, "rev-vdW-DF2": 0.08, "RPBE": 0.07, "ωB97M-V on a cluster": 0.1}, {"member": "with one Ge atom just under the site", "r²SCAN+rVV10": 0.07, "HSE06-D3(BJ)": 0.03, "rev-vdW-DF2": 0.09, "RPBE": 0.07, "ωB97M-V": 0.13}, {"member": "with one P atom in the nearest like top site that isn't bonded to the site", "r²SCAN+rVV10": 0.06, "HSE06-D3(BJ)": 0.03, "rev-vdW-DF2": 0.09, "RPBE": 0.08}, {"member": "with one P atom just under the site", "note": "Its own record lists a doubt. A deeper minimum, in which a bond had already parted, isn't counted.", "r²SCAN+rVV10": 0.24, "HSE06-D3(BJ)": 0.25, "rev-vdW-DF2": 0.26, "RPBE": 0.36}, {"member": "with one Sb atom in the nearest like top site that isn't bonded to the site", "r²SCAN+rVV10": 0.05, "HSE06-D3(BJ)": 0.01, "rev-vdW-DF2": 0.08, "RPBE": 0.09}, {"member": "with one Sb atom just under the site", "r²SCAN+rVV10": 0.33, "HSE06-D3(BJ)": 0.38, "rev-vdW-DF2": 0.37, "RPBE": 0.47}, {"member": "with one Sn atom in the nearest like top site that isn't bonded to the site", "r²SCAN+rVV10": 0.05, "HSE06-D3(BJ)": 0.01, "rev-vdW-DF2": 0.08, "RPBE": 0.09}, {"member": "with one Sn atom just under the site", "r²SCAN+rVV10": 0.06, "HSE06-D3(BJ)": 0.02, "rev-vdW-DF2": 0.1, "RPBE": 0.1}], "agreement": {"margin": 0.03, "all methods but CCSD(T) on a cluster and RPBE and ωB97M-V on a cluster": {"on_each_member's_sign": {"agree": 6, "disagree": 0, "too_close_to_tell": 9}, "on_each_pair's_order": {"agree": 62, "disagree": 0, "too_close_to_tell": 43}}, "all methods": {"on_each_member's_sign": {"agree": 6, "disagree": 0, "too_close_to_tell": 9}, "on_each_pair's_order": {"agree": 46, "disagree": 4, "too_close_to_tell": 55}}, "HSE06-D3(BJ) against r²SCAN+rVV10": {"on_each_member's_sign": {"agree": 6, "disagree": 0, "too_close_to_tell": 9}, "on_each_pair's_order": {"agree": 67, "disagree": 0, "too_close_to_tell": 38}, "mean_difference": -0.014, "mean_absolute_difference_as_percent_of_the_mean_size": 27.4, "mean_absolute_difference_in_changes_between_members_as_percent_of_their_mean_size": 32.8}, "rev-vdW-DF2 against r²SCAN+rVV10": {"on_each_member's_sign": {"agree": 15, "disagree": 0}, "on_each_pair's_order": {"agree": 62, "disagree": 0, "too_close_to_tell": 43}, "mean_difference": 0.0227, "mean_absolute_difference_as_percent_of_the_mean_size": 21.9, "mean_absolute_difference_in_changes_between_members_as_percent_of_their_mean_size": 15.8}, "RPBE against r²SCAN+rVV10": {"on_each_member's_sign": {"agree": 15, "disagree": 0}, "on_each_pair's_order": {"agree": 46, "disagree": 4, "too_close_to_tell": 55}, "mean_difference": 0.0267, "mean_absolute_difference_as_percent_of_the_mean_size": 41.8, "mean_absolute_difference_in_changes_between_members_as_percent_of_their_mean_size": 64.8}, "ωB97M-V on a cluster against r²SCAN+rVV10": {"on_each_member's_sign": {"agree": 5, "disagree": 0}, "on_each_pair's_order": {"agree": 6, "disagree": 0, "too_close_to_tell": 4}, "mean_difference": 0.042, "mean_absolute_difference_as_percent_of_the_mean_size": 52.5, "mean_absolute_difference_in_changes_between_members_as_percent_of_their_mean_size": 30.4}, "CCSD(T) on a cluster against r²SCAN+rVV10": {"on_each_member's_sign": {"agree": 3, "disagree": 0}, "on_each_pair's_order": {"agree": 2, "disagree": 0, "too_close_to_tell": 1}, "mean_difference": 0.103, "mean_absolute_difference_as_percent_of_the_mean_size": 140.9, "mean_absolute_difference_in_changes_between_members_as_percent_of_their_mean_size": 142.9}}}, {"quantity": "the largest rise on the whole way from the reactants to the products, any desorption included, in eV", "methods_and_checks": [{"for": ["none", "with one C atom in the nearest like top site that isn't bonded to the site", "with one C atom just under the site", "with one Ga atom in the nearest like top site that isn't bonded to the site", "with one Ge atom in the nearest like top site that isn't bonded to the site"], "about": "Plane-wave PAW DFT on slabs in the DFT code, with no zero-point terms. A learned potential proposed the structures, r²SCAN+rVV10 converged them, and any other method is a single point on those. This sort of step missed our check against measurements. Against 3 measured activation energies of hydrides' and HCl's sticking on Si(001) and Ge(001), with zero-point terms added and the lowest of our mechanisms for each, r²SCAN+rVV10 was off by 0.33 eV on average (98% of their mean size), and too low in each. On the same structures the error was 0.26 eV (77%) in HSE06-D3(BJ), 0.21 eV (62%) in rev-vdW-DF2, 0.19 eV (57%) in RPBE. An apparent activation energy of sticking is only a rough measure of the saddle's energy from the gas. RPBE has no dispersion term, so can put a state that dispersion binds, as it does a large adsorbed molecule, far too high. The methods' agreement is therefore also counted without it. A value “on a cluster” is a hybrid's on the slab, corrected to the named method on a cluster that is cut from it, and so isn't independent of that hybrid's."}, {"for": ["with one As atom in the nearest like top site that isn't bonded to the site", "with one As atom just under the site", "with one Ga atom just under the site", "with one Ge atom just under the site", "with one P atom in the nearest like top site that isn't bonded to the site", "with one P atom just under the site", "with one Sb atom in the nearest like top site that isn't bonded to the site", "with one Sb atom just under the site", "with one Sn atom in the nearest like top site that isn't bonded to the site", "with one Sn atom just under the site"], "about": "Plane-wave PAW DFT on slabs in the DFT code, with no zero-point terms. A learned potential proposed the structures, r²SCAN+rVV10 converged them, and any other method is a single point on those. This sort of step missed our check against measurements. Against 3 measured activation energies of hydrides' and HCl's sticking on Si(001) and Ge(001), with zero-point terms added and the lowest of our mechanisms for each, r²SCAN+rVV10 was off by 0.33 eV on average (98% of their mean size), and too low in each. On the same structures the error was 0.26 eV (77%) in HSE06-D3(BJ), 0.21 eV (62%) in rev-vdW-DF2, 0.19 eV (57%) in RPBE. An apparent activation energy of sticking is only a rough measure of the saddle's energy from the gas. RPBE has no dispersion term, so can put a state that dispersion binds, as it does a large adsorbed molecule, far too high. The methods' agreement is therefore also counted without it."}], "members": [{"member": "none", "r²SCAN+rVV10": 0.05, "CCSD(T) on a cluster": 0.12, "HSE06-D3(BJ)": 0.01, "rev-vdW-DF2": 0.08, "RPBE": 0.19, "ωB97M-V on a cluster": 0.1}, {"member": "with one As atom in the nearest like top site that isn't bonded to the site", "r²SCAN+rVV10": 0.06, "HSE06-D3(BJ)": 0.02, "rev-vdW-DF2": 0.09, "RPBE": 0.18}, {"member": "with one As atom just under the site", "note": "Its own record lists a doubt.", "r²SCAN+rVV10": 0.27, "HSE06-D3(BJ)": 0.3, "rev-vdW-DF2": 0.31, "RPBE": 0.66}, {"member": "with one C atom in the nearest like top site that isn't bonded to the site", "r²SCAN+rVV10": 0.12, "CCSD(T) on a cluster": 0.29, "HSE06-D3(BJ)": 0.13, "rev-vdW-DF2": 0.15, "RPBE": 0.23, "ωB97M-V on a cluster": 0.17}, {"member": "with one C atom just under the site", "r²SCAN+rVV10": 0.05, "HSE06-D3(BJ)": 0.0, "rev-vdW-DF2": 0.07, "RPBE": 0.2, "ωB97M-V on a cluster": 0.09}, {"member": "with one Ga atom in the nearest like top site that isn't bonded to the site", "r²SCAN+rVV10": 0.13, "HSE06-D3(BJ)": 0.11, "rev-vdW-DF2": 0.12, "RPBE": 0.2, "ωB97M-V on a cluster": 0.15}, {"member": "with one Ga atom just under the site", "r²SCAN+rVV10": 0.42, "HSE06-D3(BJ)": 0.49, "rev-vdW-DF2": 0.38, "RPBE": 0.55}, {"member": "with one Ge atom in the nearest like top site that isn't bonded to the site", "r²SCAN+rVV10": 0.05, "CCSD(T) on a cluster": 0.12, "HSE06-D3(BJ)": 0.01, "rev-vdW-DF2": 0.08, "RPBE": 0.19, "ωB97M-V on a cluster": 0.1}, {"member": "with one Ge atom just under the site", "r²SCAN+rVV10": 0.07, "HSE06-D3(BJ)": 0.03, "rev-vdW-DF2": 0.09, "RPBE": 0.2, "ωB97M-V": 0.13}, {"member": "with one P atom in the nearest like top site that isn't bonded to the site", "r²SCAN+rVV10": 0.06, "HSE06-D3(BJ)": 0.03, "rev-vdW-DF2": 0.09, "RPBE": 0.18}, {"member": "with one P atom just under the site", "note": "Its own record lists a doubt. A deeper minimum, in which a bond had already parted, isn't counted.", "r²SCAN+rVV10": 0.24, "HSE06-D3(BJ)": 0.25, "rev-vdW-DF2": 0.26, "RPBE": 0.65}, {"member": "with one Sb atom in the nearest like top site that isn't bonded to the site", "r²SCAN+rVV10": 0.05, "HSE06-D3(BJ)": 0.01, "rev-vdW-DF2": 0.08, "RPBE": 0.19}, {"member": "with one Sb atom just under the site", "r²SCAN+rVV10": 0.33, "HSE06-D3(BJ)": 0.38, "rev-vdW-DF2": 0.37, "RPBE": 0.72}, {"member": "with one Sn atom in the nearest like top site that isn't bonded to the site", "r²SCAN+rVV10": 0.05, "HSE06-D3(BJ)": 0.01, "rev-vdW-DF2": 0.08, "RPBE": 0.21}, {"member": "with one Sn atom just under the site", "r²SCAN+rVV10": 0.06, "HSE06-D3(BJ)": 0.02, "rev-vdW-DF2": 0.1, "RPBE": 0.21}], "agreement": {"margin": 0.03, "all methods but CCSD(T) on a cluster and RPBE and ωB97M-V on a cluster": {"on_each_member's_sign": {"agree": 6, "disagree": 0, "too_close_to_tell": 9}, "on_each_pair's_order": {"agree": 62, "disagree": 0, "too_close_to_tell": 43}}, "all methods": {"on_each_member's_sign": {"agree": 6, "disagree": 0, "too_close_to_tell": 9}, "on_each_pair's_order": {"agree": 51, "disagree": 3, "too_close_to_tell": 51}}, "HSE06-D3(BJ) against r²SCAN+rVV10": {"on_each_member's_sign": {"agree": 6, "disagree": 0, "too_close_to_tell": 9}, "on_each_pair's_order": {"agree": 67, "disagree": 0, "too_close_to_tell": 38}, "mean_difference": -0.014, "mean_absolute_difference_as_percent_of_the_mean_size": 27.4, "mean_absolute_difference_in_changes_between_members_as_percent_of_their_mean_size": 32.8}, "rev-vdW-DF2 against r²SCAN+rVV10": {"on_each_member's_sign": {"agree": 15, "disagree": 0}, "on_each_pair's_order": {"agree": 62, "disagree": 0, "too_close_to_tell": 43}, "mean_difference": 0.0227, "mean_absolute_difference_as_percent_of_the_mean_size": 21.9, "mean_absolute_difference_in_changes_between_members_as_percent_of_their_mean_size": 15.8}, "RPBE against r²SCAN+rVV10": {"on_each_member's_sign": {"agree": 15, "disagree": 0}, "on_each_pair's_order": {"agree": 51, "disagree": 3, "too_close_to_tell": 51}, "mean_difference": 0.183, "mean_absolute_difference_as_percent_of_the_mean_size": 136.8, "mean_absolute_difference_in_changes_between_members_as_percent_of_their_mean_size": 87.2}, "ωB97M-V on a cluster against r²SCAN+rVV10": {"on_each_member's_sign": {"agree": 5, "disagree": 0}, "on_each_pair's_order": {"agree": 6, "disagree": 0, "too_close_to_tell": 4}, "mean_difference": 0.042, "mean_absolute_difference_as_percent_of_the_mean_size": 52.5, "mean_absolute_difference_in_changes_between_members_as_percent_of_their_mean_size": 30.4}, "CCSD(T) on a cluster against r²SCAN+rVV10": {"on_each_member's_sign": {"agree": 3, "disagree": 0}, "on_each_pair's_order": {"agree": 2, "disagree": 0, "too_close_to_tell": 1}, "mean_difference": 0.103, "mean_absolute_difference_as_percent_of_the_mean_size": 140.9, "mean_absolute_difference_in_changes_between_members_as_percent_of_their_mean_size": 142.9}}}, {"quantity": "the saddle's energy from the gas, in eV", "methods_and_checks": [{"for": ["none", "with one C atom in the nearest like top site that isn't bonded to the site", "with one C atom just under the site", "with one Ga atom in the nearest like top site that isn't bonded to the site", "with one Ge atom in the nearest like top site that isn't bonded to the site"], "about": "Plane-wave PAW DFT on slabs in the DFT code, with no zero-point terms. A learned potential proposed the structures, r²SCAN+rVV10 converged them, and any other method is a single point on those. This sort of step missed our check against measurements. Against 3 measured activation energies of hydrides' and HCl's sticking on Si(001) and Ge(001), with zero-point terms added and the lowest of our mechanisms for each, r²SCAN+rVV10 was off by 0.33 eV on average (98% of their mean size), and too low in each. On the same structures the error was 0.26 eV (77%) in HSE06-D3(BJ), 0.21 eV (62%) in rev-vdW-DF2, 0.19 eV (57%) in RPBE. An apparent activation energy of sticking is only a rough measure of the saddle's energy from the gas. RPBE has no dispersion term, so can put a state that dispersion binds, as it does a large adsorbed molecule, far too high. The methods' agreement is therefore also counted without it. A value “on a cluster” is a hybrid's on the slab, corrected to the named method on a cluster that is cut from it, and so isn't independent of that hybrid's."}, {"for": ["with one As atom in the nearest like top site that isn't bonded to the site", "with one As atom just under the site", "with one Ga atom just under the site", "with one Ge atom just under the site", "with one P atom in the nearest like top site that isn't bonded to the site", "with one P atom just under the site", "with one Sb atom in the nearest like top site that isn't bonded to the site", "with one Sb atom just under the site", "with one Sn atom in the nearest like top site that isn't bonded to the site", "with one Sn atom just under the site"], "about": "Plane-wave PAW DFT on slabs in the DFT code, with no zero-point terms. A learned potential proposed the structures, r²SCAN+rVV10 converged them, and any other method is a single point on those. This sort of step missed our check against measurements. Against 3 measured activation energies of hydrides' and HCl's sticking on Si(001) and Ge(001), with zero-point terms added and the lowest of our mechanisms for each, r²SCAN+rVV10 was off by 0.33 eV on average (98% of their mean size), and too low in each. On the same structures the error was 0.26 eV (77%) in HSE06-D3(BJ), 0.21 eV (62%) in rev-vdW-DF2, 0.19 eV (57%) in RPBE. An apparent activation energy of sticking is only a rough measure of the saddle's energy from the gas. RPBE has no dispersion term, so can put a state that dispersion binds, as it does a large adsorbed molecule, far too high. The methods' agreement is therefore also counted without it."}], "members": [{"member": "none", "r²SCAN+rVV10": -0.34, "CCSD(T) on a cluster": -0.27, "HSE06-D3(BJ)": -0.52, "rev-vdW-DF2": -0.32, "RPBE": 0.19, "ωB97M-V on a cluster": -0.43}, {"member": "with one As atom in the nearest like top site that isn't bonded to the site", "r²SCAN+rVV10": -0.36, "HSE06-D3(BJ)": -0.54, "rev-vdW-DF2": -0.33, "RPBE": 0.18}, {"member": "with one As atom just under the site", "note": "Its own record lists a doubt.", "r²SCAN+rVV10": -0.1, "HSE06-D3(BJ)": -0.25, "rev-vdW-DF2": -0.07, "RPBE": 0.66}, {"member": "with one C atom in the nearest like top site that isn't bonded to the site", "r²SCAN+rVV10": -0.3, "CCSD(T) on a cluster": -0.21, "HSE06-D3(BJ)": -0.47, "rev-vdW-DF2": -0.29, "RPBE": 0.18, "ωB97M-V on a cluster": -0.4}, {"member": "with one C atom just under the site", "r²SCAN+rVV10": -0.39, "HSE06-D3(BJ)": -0.63, "rev-vdW-DF2": -0.37, "RPBE": 0.2, "ωB97M-V on a cluster": -0.51}, {"member": "with one Ga atom in the nearest like top site that isn't bonded to the site", "r²SCAN+rVV10": -0.38, "HSE06-D3(BJ)": -0.56, "rev-vdW-DF2": -0.36, "RPBE": 0.2, "ωB97M-V on a cluster": -0.46}, {"member": "with one Ga atom just under the site", "r²SCAN+rVV10": 0.03, "HSE06-D3(BJ)": -0.05, "rev-vdW-DF2": -0.01, "RPBE": 0.55}, {"member": "with one Ge atom in the nearest like top site that isn't bonded to the site", "r²SCAN+rVV10": -0.34, "CCSD(T) on a cluster": -0.28, "HSE06-D3(BJ)": -0.52, "rev-vdW-DF2": -0.32, "RPBE": 0.19, "ωB97M-V on a cluster": -0.43}, {"member": "with one Ge atom just under the site", "r²SCAN+rVV10": -0.32, "HSE06-D3(BJ)": -0.49, "rev-vdW-DF2": -0.3, "RPBE": 0.2, "ωB97M-V": -0.41}, {"member": "with one P atom in the nearest like top site that isn't bonded to the site", "r²SCAN+rVV10": -0.34, "HSE06-D3(BJ)": -0.52, "rev-vdW-DF2": -0.32, "RPBE": 0.18}, {"member": "with one P atom just under the site", "note": "Its own record lists a doubt. A deeper minimum, in which a bond had already parted, isn't counted.", "r²SCAN+rVV10": -0.11, "HSE06-D3(BJ)": -0.27, "rev-vdW-DF2": -0.09, "RPBE": 0.65}, {"member": "with one Sb atom in the nearest like top site that isn't bonded to the site", "r²SCAN+rVV10": -0.37, "HSE06-D3(BJ)": -0.55, "rev-vdW-DF2": -0.34, "RPBE": 0.19}, {"member": "with one Sb atom just under the site", "r²SCAN+rVV10": -0.04, "HSE06-D3(BJ)": -0.17, "rev-vdW-DF2": -0.01, "RPBE": 0.72}, {"member": "with one Sn atom in the nearest like top site that isn't bonded to the site", "r²SCAN+rVV10": -0.35, "HSE06-D3(BJ)": -0.54, "rev-vdW-DF2": -0.32, "RPBE": 0.21}, {"member": "with one Sn atom just under the site", "r²SCAN+rVV10": -0.34, "HSE06-D3(BJ)": -0.52, "rev-vdW-DF2": -0.3, "RPBE": 0.21}], "agreement": {"margin": 0.03, "all methods but CCSD(T) on a cluster and RPBE and ωB97M-V on a cluster": {"on_each_member's_sign": {"agree": 13, "disagree": 0, "too_close_to_tell": 2}, "on_each_pair's_order": {"agree": 64, "disagree": 0, "too_close_to_tell": 41}}, "all methods": {"on_each_member's_sign": {"agree": 0, "disagree": 15}, "on_each_pair's_order": {"agree": 46, "disagree": 3, "too_close_to_tell": 56}}, "HSE06-D3(BJ) against r²SCAN+rVV10": {"on_each_member's_sign": {"agree": 14, "disagree": 0, "too_close_to_tell": 1}, "on_each_pair's_order": {"agree": 71, "disagree": 0, "too_close_to_tell": 34}, "mean_difference": -0.17, "mean_absolute_difference_as_percent_of_the_mean_size": 62.0, "mean_absolute_difference_in_changes_between_members_as_percent_of_their_mean_size": 23.4}, "rev-vdW-DF2 against r²SCAN+rVV10": {"on_each_member's_sign": {"agree": 13, "disagree": 0, "too_close_to_tell": 2}, "on_each_pair's_order": {"agree": 64, "disagree": 0, "too_close_to_tell": 41}, "mean_difference": 0.02, "mean_absolute_difference_as_percent_of_the_mean_size": 9.2, "mean_absolute_difference_in_changes_between_members_as_percent_of_their_mean_size": 10.9}, "RPBE against r²SCAN+rVV10": {"on_each_member's_sign": {"agree": 0, "disagree": 14, "too_close_to_tell": 1}, "on_each_pair's_order": {"agree": 46, "disagree": 3, "too_close_to_tell": 56}, "mean_difference": 0.584, "mean_absolute_difference_as_percent_of_the_mean_size": 213.1, "mean_absolute_difference_in_changes_between_members_as_percent_of_their_mean_size": 68.0}, "ωB97M-V on a cluster against r²SCAN+rVV10": {"on_each_member's_sign": {"agree": 5, "disagree": 0}, "on_each_pair's_order": {"agree": 4, "disagree": 0, "too_close_to_tell": 6}, "mean_difference": -0.096, "mean_absolute_difference_as_percent_of_the_mean_size": 27.4, "mean_absolute_difference_in_changes_between_members_as_percent_of_their_mean_size": 40.9}, "CCSD(T) on a cluster against r²SCAN+rVV10": {"on_each_member's_sign": {"agree": 3, "disagree": 0}, "on_each_pair's_order": {"agree": 2, "disagree": 0, "too_close_to_tell": 1}, "mean_difference": 0.0733, "mean_absolute_difference_as_percent_of_the_mean_size": 22.4, "mean_absolute_difference_in_changes_between_members_as_percent_of_their_mean_size": null}}}, {"quantity": "the adsorption energy, in eV", "methods_and_checks": [{"for": ["none", "with one C atom in the nearest like top site that isn't bonded to the site", "with one C atom just under the site", "with one Ga atom in the nearest like top site that isn't bonded to the site", "with one Ge atom in the nearest like top site that isn't bonded to the site"], "about": "Plane-wave PAW DFT on slabs in the DFT code, with no zero-point terms. A learned potential proposed the structures, r²SCAN+rVV10 converged them, and any other method is a single point on those. This sort of step missed our check against measurements. Against 3 measured activation energies of hydrides' and HCl's sticking on Si(001) and Ge(001), with zero-point terms added and the lowest of our mechanisms for each, r²SCAN+rVV10 was off by 0.33 eV on average (98% of their mean size), and too low in each. On the same structures the error was 0.26 eV (77%) in HSE06-D3(BJ), 0.21 eV (62%) in rev-vdW-DF2, 0.19 eV (57%) in RPBE. An apparent activation energy of sticking is only a rough measure of the saddle's energy from the gas. RPBE has no dispersion term, so can put a state that dispersion binds, as it does a large adsorbed molecule, far too high. The methods' agreement is therefore also counted without it. A value “on a cluster” is a hybrid's on the slab, corrected to the named method on a cluster that is cut from it, and so isn't independent of that hybrid's."}, {"for": ["with one As atom in the nearest like top site that isn't bonded to the site", "with one As atom just under the site", "with one Ga atom just under the site", "with one Ge atom just under the site", "with one P atom in the nearest like top site that isn't bonded to the site", "with one P atom just under the site", "with one Sb atom in the nearest like top site that isn't bonded to the site", "with one Sb atom just under the site", "with one Sn atom in the nearest like top site that isn't bonded to the site", "with one Sn atom just under the site"], "about": "Plane-wave PAW DFT on slabs in the DFT code, with no zero-point terms. A learned potential proposed the structures, r²SCAN+rVV10 converged them, and any other method is a single point on those. This sort of step missed our check against measurements. Against 3 measured activation energies of hydrides' and HCl's sticking on Si(001) and Ge(001), with zero-point terms added and the lowest of our mechanisms for each, r²SCAN+rVV10 was off by 0.33 eV on average (98% of their mean size), and too low in each. On the same structures the error was 0.26 eV (77%) in HSE06-D3(BJ), 0.21 eV (62%) in rev-vdW-DF2, 0.19 eV (57%) in RPBE. An apparent activation energy of sticking is only a rough measure of the saddle's energy from the gas. RPBE has no dispersion term, so can put a state that dispersion binds, as it does a large adsorbed molecule, far too high. The methods' agreement is therefore also counted without it."}], "members": [{"member": "none", "r²SCAN+rVV10": -0.39, "CCSD(T) on a cluster": -0.4, "HSE06-D3(BJ)": -0.54, "rev-vdW-DF2": -0.4, "RPBE": 0.12, "ωB97M-V on a cluster": -0.53}, {"member": "with one As atom in the nearest like top site that isn't bonded to the site", "r²SCAN+rVV10": -0.41, "HSE06-D3(BJ)": -0.56, "rev-vdW-DF2": -0.42, "RPBE": 0.1}, {"member": "with one As atom just under the site", "note": "Its own record lists a doubt.", "r²SCAN+rVV10": -0.37, "HSE06-D3(BJ)": -0.55, "rev-vdW-DF2": -0.38, "RPBE": 0.24}, {"member": "with one C atom in the nearest like top site that isn't bonded to the site", "r²SCAN+rVV10": -0.42, "CCSD(T) on a cluster": -0.5, "HSE06-D3(BJ)": -0.6, "rev-vdW-DF2": -0.44, "RPBE": 0.23, "ωB97M-V on a cluster": -0.58}, {"member": "with one C atom just under the site", "r²SCAN+rVV10": -0.44, "HSE06-D3(BJ)": -0.63, "rev-vdW-DF2": -0.44, "RPBE": 0.15, "ωB97M-V on a cluster": -0.6}, {"member": "with one Ga atom in the nearest like top site that isn't bonded to the site", "r²SCAN+rVV10": -0.5, "HSE06-D3(BJ)": -0.66, "rev-vdW-DF2": -0.48, "RPBE": 0.14, "ωB97M-V on a cluster": -0.61}, {"member": "with one Ga atom just under the site", "r²SCAN+rVV10": -0.39, "HSE06-D3(BJ)": -0.54, "rev-vdW-DF2": -0.38, "RPBE": 0.24}, {"member": "with one Ge atom in the nearest like top site that isn't bonded to the site", "r²SCAN+rVV10": -0.39, "CCSD(T) on a cluster": -0.39, "HSE06-D3(BJ)": -0.54, "rev-vdW-DF2": -0.39, "RPBE": 0.13, "ωB97M-V on a cluster": -0.53}, {"member": "with one Ge atom just under the site", "r²SCAN+rVV10": -0.39, "HSE06-D3(BJ)": -0.53, "rev-vdW-DF2": -0.39, "RPBE": 0.13, "ωB97M-V": -0.54}, {"member": "with one P atom in the nearest like top site that isn't bonded to the site", "r²SCAN+rVV10": -0.4, "HSE06-D3(BJ)": -0.55, "rev-vdW-DF2": -0.41, "RPBE": 0.11}, {"member": "with one P atom just under the site", "note": "Its own record lists a doubt. A deeper minimum, in which a bond had already parted, isn't counted.", "r²SCAN+rVV10": -0.35, "HSE06-D3(BJ)": -0.52, "rev-vdW-DF2": -0.36, "RPBE": 0.29}, {"member": "with one Sb atom in the nearest like top site that isn't bonded to the site", "r²SCAN+rVV10": -0.41, "HSE06-D3(BJ)": -0.56, "rev-vdW-DF2": -0.42, "RPBE": 0.1}, {"member": "with one Sb atom just under the site", "r²SCAN+rVV10": -0.37, "HSE06-D3(BJ)": -0.55, "rev-vdW-DF2": -0.38, "RPBE": 0.25}, {"member": "with one Sn atom in the nearest like top site that isn't bonded to the site", "r²SCAN+rVV10": -0.4, "HSE06-D3(BJ)": -0.55, "rev-vdW-DF2": -0.4, "RPBE": 0.12}, {"member": "with one Sn atom just under the site", "r²SCAN+rVV10": -0.39, "HSE06-D3(BJ)": -0.55, "rev-vdW-DF2": -0.4, "RPBE": 0.12}], "agreement": {"margin": 0.03, "all methods but CCSD(T) on a cluster and RPBE and ωB97M-V on a cluster": {"on_each_member's_sign": {"agree": 15, "disagree": 0}, "on_each_pair's_order": {"agree": 27, "disagree": 0, "too_close_to_tell": 78}}, "all methods": {"on_each_member's_sign": {"agree": 0, "disagree": 15}, "on_each_pair's_order": {"agree": 11, "disagree": 13, "too_close_to_tell": 81}}, "HSE06-D3(BJ) against r²SCAN+rVV10": {"on_each_member's_sign": {"agree": 15, "disagree": 0}, "on_each_pair's_order": {"agree": 28, "disagree": 0, "too_close_to_tell": 77}, "mean_difference": -0.161, "mean_absolute_difference_as_percent_of_the_mean_size": 40.0, "mean_absolute_difference_in_changes_between_members_as_percent_of_their_mean_size": 47.1}, "rev-vdW-DF2 against r²SCAN+rVV10": {"on_each_member's_sign": {"agree": 15, "disagree": 0}, "on_each_pair's_order": {"agree": 36, "disagree": 0, "too_close_to_tell": 69}, "mean_difference": -0.00467, "mean_absolute_difference_as_percent_of_the_mean_size": 2.2, "mean_absolute_difference_in_changes_between_members_as_percent_of_their_mean_size": 28.6}, "RPBE against r²SCAN+rVV10": {"on_each_member's_sign": {"agree": 0, "disagree": 15}, "on_each_pair's_order": {"agree": 23, "disagree": 3, "too_close_to_tell": 79}, "mean_difference": 0.566, "mean_absolute_difference_as_percent_of_the_mean_size": 141.0, "mean_absolute_difference_in_changes_between_members_as_percent_of_their_mean_size": 183.6}, "ωB97M-V on a cluster against r²SCAN+rVV10": {"on_each_member's_sign": {"agree": 5, "disagree": 0}, "on_each_pair's_order": {"agree": 4, "disagree": 0, "too_close_to_tell": 6}, "mean_difference": -0.142, "mean_absolute_difference_as_percent_of_the_mean_size": 33.2, "mean_absolute_difference_in_changes_between_members_as_percent_of_their_mean_size": 44.4}, "CCSD(T) on a cluster against r²SCAN+rVV10": {"on_each_member's_sign": {"agree": 3, "disagree": 0}, "on_each_pair's_order": {"agree": 0, "disagree": 0, "too_close_to_tell": 3}, "mean_difference": -0.03, "mean_absolute_difference_as_percent_of_the_mean_size": 7.5, "mean_absolute_difference_in_changes_between_members_as_percent_of_their_mean_size": null}}}, {"quantity": "the reaction energy, in eV", "methods_and_checks": [{"for": ["none", "with one C atom in the nearest like top site that isn't bonded to the site", "with one C atom just under the site", "with one Ga atom in the nearest like top site that isn't bonded to the site", "with one Ge atom in the nearest like top site that isn't bonded to the site"], "about": "Plane-wave PAW DFT on slabs in the DFT code, with no zero-point terms. A learned potential proposed the structures, r²SCAN+rVV10 converged them, and any other method is a single point on those. This sort of step missed our check against measurements. Against 3 measured activation energies of hydrides' and HCl's sticking on Si(001) and Ge(001), with zero-point terms added and the lowest of our mechanisms for each, r²SCAN+rVV10 was off by 0.33 eV on average (98% of their mean size), and too low in each. On the same structures the error was 0.26 eV (77%) in HSE06-D3(BJ), 0.21 eV (62%) in rev-vdW-DF2, 0.19 eV (57%) in RPBE. An apparent activation energy of sticking is only a rough measure of the saddle's energy from the gas. RPBE has no dispersion term, so can put a state that dispersion binds, as it does a large adsorbed molecule, far too high. The methods' agreement is therefore also counted without it. A value “on a cluster” is a hybrid's on the slab, corrected to the named method on a cluster that is cut from it, and so isn't independent of that hybrid's."}, {"for": ["with one As atom in the nearest like top site that isn't bonded to the site", "with one As atom just under the site", "with one Ga atom just under the site", "with one Ge atom just under the site", "with one P atom in the nearest like top site that isn't bonded to the site", "with one P atom just under the site", "with one Sb atom in the nearest like top site that isn't bonded to the site", "with one Sb atom just under the site", "with one Sn atom in the nearest like top site that isn't bonded to the site", "with one Sn atom just under the site"], "about": "Plane-wave PAW DFT on slabs in the DFT code, with no zero-point terms. A learned potential proposed the structures, r²SCAN+rVV10 converged them, and any other method is a single point on those. This sort of step missed our check against measurements. Against 3 measured activation energies of hydrides' and HCl's sticking on Si(001) and Ge(001), with zero-point terms added and the lowest of our mechanisms for each, r²SCAN+rVV10 was off by 0.33 eV on average (98% of their mean size), and too low in each. On the same structures the error was 0.26 eV (77%) in HSE06-D3(BJ), 0.21 eV (62%) in rev-vdW-DF2, 0.19 eV (57%) in RPBE. An apparent activation energy of sticking is only a rough measure of the saddle's energy from the gas. RPBE has no dispersion term, so can put a state that dispersion binds, as it does a large adsorbed molecule, far too high. The methods' agreement is therefore also counted without it."}], "members": [{"member": "none", "r²SCAN+rVV10": -2.42, "CCSD(T) on a cluster": -2.43, "HSE06-D3(BJ)": -2.59, "rev-vdW-DF2": -2.25, "RPBE": -1.67, "ωB97M-V on a cluster": -2.5}, {"member": "with one As atom in the nearest like top site that isn't bonded to the site", "r²SCAN+rVV10": -2.42, "HSE06-D3(BJ)": -2.6, "rev-vdW-DF2": -2.26, "RPBE": -1.68}, {"member": "with one As atom just under the site", "note": "Its own record lists a doubt.", "r²SCAN+rVV10": -1.52, "HSE06-D3(BJ)": -1.63, "rev-vdW-DF2": -1.48, "RPBE": -0.79}, {"member": "with one C atom in the nearest like top site that isn't bonded to the site", "r²SCAN+rVV10": -2.39, "CCSD(T) on a cluster": -2.38, "HSE06-D3(BJ)": -2.56, "rev-vdW-DF2": -2.24, "RPBE": -1.7, "ωB97M-V on a cluster": -2.48}, {"member": "with one C atom just under the site", "r²SCAN+rVV10": -2.56, "HSE06-D3(BJ)": -2.78, "rev-vdW-DF2": -2.38, "RPBE": -1.68}, {"member": "with one Ga atom in the nearest like top site that isn't bonded to the site", "r²SCAN+rVV10": -2.58, "HSE06-D3(BJ)": -2.76, "rev-vdW-DF2": -2.4, "RPBE": -1.74}, {"member": "with one Ga atom just under the site", "r²SCAN+rVV10": -1.68, "HSE06-D3(BJ)": -1.76, "rev-vdW-DF2": -1.66, "RPBE": -1.1}, {"member": "with one Ge atom in the nearest like top site that isn't bonded to the site", "r²SCAN+rVV10": -2.42, "HSE06-D3(BJ)": -2.61, "rev-vdW-DF2": -2.26, "RPBE": -1.59}, {"member": "with one Ge atom just under the site", "r²SCAN+rVV10": -2.4, "HSE06-D3(BJ)": -2.57, "rev-vdW-DF2": -2.23, "RPBE": -1.65, "ωB97M-V": -2.51}, {"member": "with one P atom in the nearest like top site that isn't bonded to the site", "r²SCAN+rVV10": -2.41, "HSE06-D3(BJ)": -2.58, "rev-vdW-DF2": -2.25, "RPBE": -1.68}, {"member": "with one P atom just under the site", "note": "Its own record lists a doubt. A deeper minimum, in which a bond had already parted, isn't counted. The program warned of one of its states in HSE06-D3(BJ).", "r²SCAN+rVV10": -1.49, "HSE06-D3(BJ)": -1.66, "rev-vdW-DF2": -1.42, "RPBE": -0.64}, {"member": "with one Sb atom in the nearest like top site that isn't bonded to the site", "r²SCAN+rVV10": -2.43, "HSE06-D3(BJ)": -2.61, "rev-vdW-DF2": -2.27, "RPBE": -1.68}, {"member": "with one Sb atom just under the site", "r²SCAN+rVV10": -1.48, "HSE06-D3(BJ)": -1.57, "rev-vdW-DF2": -1.44, "RPBE": -0.76}, {"member": "with one Sn atom in the nearest like top site that isn't bonded to the site", "r²SCAN+rVV10": -2.42, "HSE06-D3(BJ)": -2.6, "rev-vdW-DF2": -2.25, "RPBE": -1.65}, {"member": "with one Sn atom just under the site", "r²SCAN+rVV10": -2.4, "HSE06-D3(BJ)": -2.59, "rev-vdW-DF2": -2.22, "RPBE": -1.58}], "agreement": {"margin": 0.03, "all methods but CCSD(T) on a cluster and RPBE and ωB97M-V on a cluster": {"on_each_member's_sign": {"agree": 15, "disagree": 0}, "on_each_pair's_order": {"agree": 66, "disagree": 0, "too_close_to_tell": 39}}, "all methods": {"on_each_member's_sign": {"agree": 15, "disagree": 0}, "on_each_pair's_order": {"agree": 58, "disagree": 4, "too_close_to_tell": 43}}, "HSE06-D3(BJ) against r²SCAN+rVV10": {"on_each_member's_sign": {"agree": 15, "disagree": 0}, "on_each_pair's_order": {"agree": 67, "disagree": 0, "too_close_to_tell": 38}, "mean_difference": -0.163, "mean_absolute_difference_as_percent_of_the_mean_size": 7.4, "mean_absolute_difference_in_changes_between_members_as_percent_of_their_mean_size": 9.6}, "rev-vdW-DF2 against r²SCAN+rVV10": {"on_each_member's_sign": {"agree": 15, "disagree": 0}, "on_each_pair's_order": {"agree": 66, "disagree": 0, "too_close_to_tell": 39}, "mean_difference": 0.134, "mean_absolute_difference_as_percent_of_the_mean_size": 6.1, "mean_absolute_difference_in_changes_between_members_as_percent_of_their_mean_size": 14.4}, "RPBE against r²SCAN+rVV10": {"on_each_member's_sign": {"agree": 15, "disagree": 0}, "on_each_pair's_order": {"agree": 58, "disagree": 0, "too_close_to_tell": 47}, "mean_difference": 0.762, "mean_absolute_difference_as_percent_of_the_mean_size": 34.6, "mean_absolute_difference_in_changes_between_members_as_percent_of_their_mean_size": 20.2}, "CCSD(T) on a cluster against r²SCAN+rVV10": {"on_each_member's_sign": {"agree": 2, "disagree": 0}, "on_each_pair's_order": {"agree": 0, "disagree": 0, "too_close_to_tell": 1}, "mean_difference": 0.0, "mean_absolute_difference_as_percent_of_the_mean_size": 0.4, "mean_absolute_difference_in_changes_between_members_as_percent_of_their_mean_size": null}, "ωB97M-V on a cluster against r²SCAN+rVV10": {"on_each_member's_sign": {"agree": 2, "disagree": 0}, "on_each_pair's_order": {"agree": 0, "disagree": 0, "too_close_to_tell": 1}, "mean_difference": -0.085, "mean_absolute_difference_as_percent_of_the_mean_size": 3.5, "mean_absolute_difference_in_changes_between_members_as_percent_of_their_mean_size": null}}}]}